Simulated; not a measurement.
{"formula": "Cs2USb2S6", "space_group": "C2/m", "property": "refractive index and optical absorption", "method": {"name": "r²SCAN+rVV10 by independent particles, moved to HSE06's gap, without excitons, local fields, phonons or spin–orbit coupling", "program": "dft", "known_error": "In our tests on 54 crystals with direct gaps over 1.2 eV, it missed the refractive index measured below the gap by 3% on average, while Abbe numbers were about a quarter too high, and absorption near the edge was often only half the measured."}, "notes": ["The onsets share the error of HSE06's gap. In our three tests on gaps that end in an empty f level, HSE06 without spin–orbit coupling lay 0 to 1.1 eV above the measured optical gap.", "Coordinates of k are in the reciprocal axes of the conventional cell.", "The remaining notes are on the crystal's structure and ground state.", "Without spin–orbit coupling, a narrow gap in r²SCAN+rVV10 of a compound of Sb, Te, Hg or Tl can be too wide as well as too narrow.", "With spin–orbit coupling a gap in r²SCAN+rVV10 is usually too narrow, so it needn't be nearer the real one than the gap without."], "caution": "Some of these results are doubtful; see the notes after them.", "structure": {"cell": {"a": 15.414, "b": 7.14, "c": 7.533, "beta": 117.29}, "sites": [["Cs", "4i", 0.2424, 0, 0.7738], ["U", "2a", 0, 0, 0], ["Sb", "4i", 0.4558, 0, 0.6317], ["S", "4i", 0.1658, 0, 0.2611], ["S", "8j", 0.065, 0.2541, 0.8323]], "relaxed_in": "r²SCAN+rVV10", "starting_structure": "a calculated one from the Alexandria database"}, "values": {"refractive_index_at_long_wavelengths": 2.38, "electronic_permittivity": 5.67, "refractive_index_at_589_nm": 3.0, "refractive_index_at_589_nm_by_polarisation": {"perpendicular to the bc plane": 2.48, "along b": 3.12, "along c": 3.34}, "birefringence_at_long_wavelengths": 0.171, "birefringence_at_589_nm": 0.859, "abbe_number": null, "onset_of_direct_absorption_at_1_per_μm_eV": 2.01, "onset_above_band_gap_eV": 0.32, "onset_of_direct_absorption_at_10_per_μm_eV": 2.15, "direct_absorption_at_589_nm_per_μm": 4.7, "efficiency_of_an_ideal_solar_cell_0.5_μm_thick_by_direct_absorption_percent": 19.0}, "ground_state": {"method": "r²SCAN+rVV10", "program": "dft", "energy_above_hull_meV_per_atom": 138, "magnetic_order": "none"}, "notes_on_the_results": {"notes": ["Every transition is moved up by 1.03 eV, which makes the least direct gap 1.88 eV, as in HSE06. The band gap in HSE06 is 1.69 eV, and without phonons nothing is absorbed between the two.", "The transition across r²SCAN+rVV10's least direct gap, at the zone-boundary point k = (0.5, 0.5, 0), is forbidden or nearly so: its Kane energy 2|p|²/m is under 0.01 eV. The first transition at that point whose mean Kane energy is 1 eV or more lies 2.86 eV higher.", "Some polarisation reaches 1 per μm at 1.98 eV, and at 2.44 eV all of them do, a spread of 0.46 eV. The first polarisation lies along c and the last at 38° from a, 78° apart.", "Up to 9 eV, the mean ε₂, smoothed by 0.1 eV, has peaks of 2.9 at 2.6 eV, 5.3 at 3.9 eV, 7.8 at 5.6 eV and 5.7 at 7.1 eV.", "Light of 589 nm lies above the direct gap, so the index there is the real part of a complex one, which we haven't tested and which can change fast with the wavelength. The mean index doesn't rise from 656 nm to 486, where it is 2.70 and 2.64, so it has no Abbe number.", "Sunlight (AM1.5G) offers 22.7 mA/cm² above the band gap of 1.69 eV, of which a film 500 nm thick on a mirror, with no reflection at its front, absorbs 15.0 by direct transitions. With only the radiative loss of a perfect absorber with that gap, a film's efficiency would be 19.0%. That is as uncertain as the absorption near the edge.", "The shift exceeds the gap that it corrects, so the strength of the absorption near the edge is uncertain. Local fields, which are strong in a molecule or a molecular ion, would lower the index most along its bonds, and can halve the birefringence. With an empty 5f shell, the real absorption can begin far under HSE06's gap. UO₃'s begins about 1 eV under it (Wei et al., Chem. Sci. 16, 6744, 2025), and uranyl salts absorb from 2.5 eV (Skrodzki et al., Sci. Rep. 8, 11629, 2018), though our HSE06 gives UO₂F₂ a gap of 5.0 eV. If p, d or f levels of uranium and Sb form a band edge, spin–orbit coupling mixes them, which can brighten a weak or forbidden transition, though not one that parity forbids, and can shrink the spread between polarisations. r²SCAN+rVV10 misplaces the f levels of uranium, so the transitions from or to them are unreliable.", "Spin–orbit coupling, which is left out, narrows the least direct gap by 0.25 eV, and may move the onsets by as much. The absorption at 589 nm could then be much stronger."]}, "run_times": {"this_property": ["HSE06 single point with band energies (11 atoms, 48 k-points, bands at 5 k-points): 3.5 min on 16 vCPUs (AMD EPYC).", "r²SCAN+rVV10 single point with independent-particle optics (11 atoms, 96 k-points, 48-point k-mesh for the optics, 125 bands, k·p interpolation between the k-points): 15 s on 16 vCPUs (AMD EPYC).", "r²SCAN+rVV10 single point with independent-particle optics (11 atoms, 96 k-points, 1 k-point for the optics, 31 empty bands): 40 s on 16 vCPUs (Intel Xeon).", "Together these used 71 vCPU-minutes."]}}